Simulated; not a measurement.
{"formula": "AgMnCl4", "space_group": "C2/c", "property": "orbital make-up of the electronic states", "method": {"name": "r²SCAN+U+rVV10 (U = 1.7 eV on Mn), with Löwdin's projections of the states", "program": "our DFT code", "known_error": "In our tests on eleven compounds of Cr to Ni, VASP's U, which acts on other orbitals than our DFT code's, gave the d states 1 to 9 points more of the valence edge, in one made the lowest empty state another band's, and moved the d states' centre up by up to 0.4 eV and the anion's p down by up to 0.6 in the five where those were compared, while another choice of orbitals often changes a share by 10 to 60% of itself."}, "notes": ["Our DFT code projects the states on free atoms' orbitals, made orthogonal by Löwdin's method, and our own script averages over energy, so counts and shares are approximate.", "A shell's centre is the mean energy of the middle 80% of its filled states, over all its element's atoms, and its marks are the means around their 10% and 90% points. Its count includes its share of the bonds, so a formally empty shell has one too.", "Energies are from the valence-band top, and states are counted down to −12 eV, or −17 for Cl 3p. A shell may have gaps between its marks, so its centre is a mean and needn't be a level. Weight in a distant band can pull a mark far out, and the centre too.", "The U lowers the filled states of the shell that it acts on and raises the empty ones, so these figures depend on its size.", "The shares of the highest filled and the lowest empty state are means over any states that are degenerate with them. Those within 0.3 eV can differ, since a flatter band nearby can outweigh that state.", "The rest of the states lies in shells that aren't named, such as most elements' outer s, or in no orbital, as between the atoms. Most metals' empty p shells aren't projected on, so their neighbours' counts and shares take in part of that weight.", "The remaining notes are on the crystal's structure and ground state.", "In our tests on five chlorides and bromides, the gap in r²SCAN with a U was up to 1.5 eV too narrow.", "r²SCAN+U+rVV10 can choose the wrong magnetic order, or give one to a crystal that really has none."], "caution": "The crystal's structure or ground state is in some doubt; see the notes after the results.", "values": {"filled_shells": {"Ag 4d": {"electrons_per_atom": 9.9, "centre_eV": -1.86, "lower_mark_eV": -3.5, "upper_mark_eV": -0.4}, "Mn 3d": {"electrons_per_atom": 5.1, "centre_eV": -4.37, "lower_mark_eV": -5.4, "upper_mark_eV": -2.1}, "Cl 3p": {"electrons_per_atom": 5.5, "centre_eV": -2.97, "lower_mark_eV": -4.8, "upper_mark_eV": -0.9}}, "shares_within_0.3_eV_of_the_valence_band_top_percent": {"Cl 3p": 53, "Ag 4d": 44, "Mn 3d": 2, "the rest": 1}, "shares_within_0.3_eV_of_the_conduction_band_bottom_percent": {"Cl 3p": 60, "Mn 3d": 33, "Ag 4d": 5, "the rest": 2}, "shares_of_the_highest_filled_state_percent": {"Cl 3p": 60, "Ag 4d": 36, "Mn 3d": 3, "the rest": 1}, "shares_of_the_lowest_empty_state_percent": {"Cl 3p": 58, "Mn 3d": 36, "Ag 4d": 3, "the rest": 2}}, "structure": {"cell": {"a": 15.258, "b": 3.704, "c": 11.588, "beta": 123.05}, "sites": [["Ag", "4e", 0, 0.2098, 0.25], ["Mn", "4c", 0.25, 0.25, 0], ["Cl", "8f", 0.0841, 0.2524, 0.9596], ["Cl", "8f", 0.1987, 0.3249, 0.3278]], "relaxed_in": "r²SCAN+U+rVV10 (U = 1.7 eV on Mn)", "starting_structure": "a calculated one from the Alexandria database"}, "ground_state": {"method": "r²SCAN+U+rVV10", "program": "our DFT code", "energy_above_hull_meV_per_atom": 38, "magnetic_order": "antiferromagnetic"}, "notes_on_the_results": {"notes": ["The remaining notes are on the crystal's structure and ground state.", "The electrons with a U may settle in several states, and this is the lowest that a search found in this cell."]}, "run_times": {"this_property": ["Our DFT code, r²SCAN+U+rVV10 single point with density of states (24 atoms, 48 k-points, 384-point k-mesh for the density of states, spin-polarised): 4.0 min on 16 vCPUs (Intel Xeon)."]}}